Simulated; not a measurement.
{"formula": "Ni2MnGe", "space_group": "Fm-3m", "property": "shifts of the vibrations at Γ with pressure", "method": {"name": "harmonic modes at Γ, from force constants by displacements in r²SCAN, in cells with 2% less and more volume, with the shape and atoms relaxed, in the same magnetic order", "program": "The DFT code, with our own scripts for the modes and their slopes", "known_error": "In our only test on a metal, Sb, the slope was nearly twice the measured one, while in 14 insulators without moments, half of 62 measured slopes, all under 10 cm⁻¹ per GPa, were met within 0.4."}, "notes": ["A Grüneisen parameter is −d ln ν/d ln V, and a slope is that times the frequency over the bulk modulus, both at zero pressure and 0 K.", "In our tests, two codes' Grüneisen parameters differed by up to 0.15 for lines above 170 cm⁻¹, and mostly by up to 0.4 for those from 90 to 150, and none under 90 was compared. For a line near 90 cm⁻¹ that pressure softens fast, they were −5.9 and −4.4.", "In our tests on 20 non-magnetic metals in r²SCAN, 1.5 times the k-points along each axis changed the highest line's Grüneisen parameter by 3% or less in 18, and by 10 and 14% in the other two.", "The k-points can move a metal's low modes far: in our tests a denser mesh raised one by half in one metal, and made a large imaginary one real in another.", "Wavevectors q are in the reciprocal axes of the conventional cell.", "The remaining notes are on the crystal's structure and ground state.", "r²SCAN can give a metal moments that are too large, or that the real one lacks, and can choose the wrong order."], "caution": "Some of these results are doubtful; see the notes after them.", "structure": {"cell": {"a": 5.767}, "sites": [["Ni", "8c", 0.25, 0.25, 0.25], ["Mn", "4a", 0, 0, 0], ["Ge", "4b", 0.5, 0.5, 0.5]], "relaxed_in": "r²SCAN", "starting_structure": "a calculated one from the Materials Project"}, "values": {"highest_mode_slope_cm-1_per_GPa": 2.8, "highest_mode_gruneisen_parameter": 1.92, "least_gruneisen_parameter_of_modes_from_50_cm-1": 1.92, "modes": [{"frequency_cm-1": 148, "symmetry": "T2g", "allowed_in": "Raman", "gruneisen_parameter": 3.0, "slope_cm-1_per_GPa": 2.6, "kinetic_energy_and_motion": "Ni 100%"}, {"frequency_cm-1": 198, "symmetry": "T1u", "allowed_in": "infrared", "gruneisen_parameter": 2.31, "slope_cm-1_per_GPa": 2.6, "kinetic_energy_and_motion": "Ge 70%, Ni 16%; stretches Ni–Ge"}, {"frequency_cm-1": 252, "symmetry": "T1u", "allowed_in": "infrared", "gruneisen_parameter": 1.92, "slope_cm-1_per_GPa": 2.8, "kinetic_energy_and_motion": "Mn 63%, Ni 36%"}], "bulk_modulus_GPa": 173}, "ground_state": {"method": "r²SCAN", "program": "dft", "energy_above_hull_meV_per_atom": 24, "magnetic_order": "ferromagnetic"}, "notes_on_the_results": {"notes": ["If it's really a metal, free electrons largely hide the infrared lines.", "Its harmonic spectrum, by frozen waves, has a mode of 22i cm⁻¹ at q = (1/2, 1/2, 0), so the crystal may distort at 0 K, and all of this is for the undistorted structure. r²SCAN can invent an imaginary mode in a magnetic metal: in our test it gave a stable ferromagnet (hcp Co) a large one, in two programs."]}, "run_times": {"this_property": ["r²SCAN relaxation in a fixed cell, 3 runs (4 atoms, 16×16×16 k-mesh, spin-polarised, 1 step): 7 to 9 s each on 16 vCPUs (AMD EPYC), summing to 24 s.", "r²SCAN finite-difference Γ-point phonons with their ground state, 3 runs (4 atoms, 16×16×16 k-mesh, spin-polarised): 89 s to 1.8 min each on 16 vCPUs (AMD EPYC), summing to 4.9 min.", "Together these used 85 vCPU-minutes."]}}